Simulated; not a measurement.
{"formula": "Sb2S6O21", "space_group": "P-1", "property": "Bader charges", "method": {"name": "r²SCAN+rVV10, with Bader's analysis of the density", "program": "our DFT code", "known_error": "In our tests on over 100 crystals, our DFT code's and VASP's mean charges of an element differed by 0.01 e in the median, and by about 0.3 e at most, in perchlorates, where our DFT code's match a calculation with all the electrons."}, "notes": ["Sites are numbered by element in the order of the structure's list, and are given only where an element's atoms differ by 0.05 e or more.", "A Bader charge is not an oxidation state: in a salt it's usually smaller, and in an alloy it also counts how the atoms share the space.", "Our own script averages the atoms' charges, and gives any maximum of the density on a bond between two like atoms of a non-metal or metalloid to those atoms.", "The values leave out spin–orbit coupling.", "The remaining notes are on the crystal's structure and ground state.", "The gap in r²SCAN+rVV10 is typically 20 to 30% too narrow, by our tests.", "With spin–orbit coupling a gap in r²SCAN+rVV10 is usually too narrow, so it needn't be nearer the real one than the gap without."], "caution": "The crystal's structure or ground state is in some doubt; see the notes after the results.", "values": {"mean_charges_e": {"Sb": 2.26, "S": 4.0, "O": -1.36}, "charges_of_unlike_sites_e": {"S1": 3.96, "S2": 4.02, "S3": 4.02, "S4": 4.01, "S5": 3.98, "S6": 3.99, "O1": -1.38, "O2": -1.35, "O3": -1.37, "O4": -1.37, "O5": -1.39, "O6": -1.37, "O7": -1.34, "O8": -1.36, "O9": -1.39, "O10": -1.38, "O11": -1.26, "O12": -1.39, "O13": -1.37, "O14": -1.28, "O15": -1.33, "O16": -1.28, "O17": -1.36, "O18": -1.37, "O19": -1.37, "O20": -1.36, "O21": -1.39}, "mean_basin_volumes_Å3": {"Sb": 16.4, "S": 3.7, "O": 15.2}}, "structure": {"cell": {"a": 6.625, "b": 9.602, "c": 12.172, "alpha": 87.78, "beta": 83.79, "gamma": 83.77}, "sites": [["Sb", "2i", 0.211, 0.4079, 0.2856], ["Sb", "2i", 0.2356, 0.0819, 0.7436], ["S", "2i", 0.0878, 0.3231, 0.9243], ["S", "2i", 0.1097, 0.7005, 0.4563], ["S", "2i", 0.2863, 0.0247, 0.2078], ["S", "2i", 0.3464, 0.4357, 0.7556], ["S", "2i", 0.4301, 0.8091, 0.9096], ["S", "2i", 0.4722, 0.7721, 0.5469], ["O", "2i", 0.0026, 0.2937, 0.4357], ["O", "2i", 0.0548, 0.3405, 0.0404], ["O", "2i", 0.0667, 0.6255, 0.1454], ["O", "2i", 0.0818, 0.8239, 0.3876], ["O", "2i", 0.0891, 0.5694, 0.4009], ["O", "2i", 0.1129, 0.9655, 0.176], ["O", "2i", 0.1753, 0.1752, 0.8983], ["O", "2i", 0.2331, 0.5619, 0.7216], ["O", "2i", 0.2485, 0.1334, 0.2879], ["O", "2i", 0.272, 0.8993, 0.8556], ["O", "2i", 0.287, 0.4109, 0.8865], ["O", "2i", 0.299, 0.311, 0.7024], ["O", "2i", 0.3269, 0.8427, 0.6272], ["O", "2i", 0.3511, 0.6753, 0.4738], ["O", "2i", 0.3797, 0.7828, 0.0238], ["O", "2i", 0.3799, 0.092, 0.0929], ["O", "2i", 0.4093, 0.1442, 0.5287], ["O", "2i", 0.4009, 0.3499, 0.4057], ["O", "2i", 0.4305, 0.562, 0.2495], ["O", "2i", 0.448, 0.9139, 0.2375], ["O", "2i", 0.4889, 0.311, 0.1562]], "relaxed_in": "r²SCAN+rVV10", "starting_structure": "a measured one from the Crystallography Open Database"}, "ground_state": {"method": "r²SCAN+rVV10", "program": "our DFT code", "energy_above_hull_meV_per_atom": 0, "magnetic_order": "none"}, "notes_on_the_results": {"notes": ["The basins leave out 2% of the cell, where the density is under 0.001 electrons per bohr³.", "The remaining notes are on the crystal's structure and ground state.", "The ground state's band edges weren't searched for again with spin–orbit coupling, so its gap with that may be too wide."]}, "run_times": {"this_property": ["Our DFT code, r²SCAN+rVV10 single point with Bader charges (58 atoms, 60 k-points): 51 s on 16 vCPUs (AMD EPYC)."]}}